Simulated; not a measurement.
{"formula": "LiYb2Cl5", "space_group": "C2/c", "property": "refractive index and optical absorption", "method": {"name": "r²SCAN by independent particles, moved to HSE06's gap, without excitons, local fields, phonons or spin–orbit coupling", "program": "dft", "known_error": "We have no test on compounds of ytterbium, and in our tests on 54 other crystals with direct gaps over 1.2 eV, it missed the refractive index measured below the gap by 3% on average."}, "notes": ["The onsets share the error of HSE06's gap. In our tests on two compounds of divalent ytterbium, HSE06's gap without spin–orbit coupling was 0.3 and 0.85 eV narrower than the measured one.", "HSE06 puts ytterbium's filled 4f levels too high, so a gap that starts from them is too narrow, and far too narrow with the coupling.", "The remaining notes are on the crystal's structure and ground state.", "r²SCAN binds trivalent Yb too weakly, by about 0.6 eV for each Yb atom beyond its usual error, and divalent YbCl₂ by 0.4, in our tests against measurement.", "r²SCAN puts ytterbium's filled 4f states too high, so the real gap may be much wider than r²SCAN's.", "With spin–orbit coupling a gap in r²SCAN is usually too narrow, so it needn't be nearer the real one than the gap without."], "caution": "Some of these results are doubtful; see the notes after them.", "values": {"refractive_index_at_long_wavelengths": 1.83, "electronic_permittivity": 3.33, "refractive_index_at_589_nm": 1.86, "refractive_index_at_589_nm_by_polarisation": {"perpendicular to the bc plane": 1.85, "along b": 1.86, "along c": 1.87}, "birefringence_at_long_wavelengths": 0.02, "birefringence_at_589_nm": 0.023, "abbe_number": 29, "onset_of_direct_absorption_at_1_per_μm_eV": 4.05, "onset_above_band_gap_eV": 0.26, "onset_of_direct_absorption_at_10_per_μm_eV": 4.46, "direct_absorption_at_589_nm_per_μm": 0, "efficiency_of_an_ideal_solar_cell_0.5_μm_thick_by_direct_absorption_percent": 0.0}, "structure": {"cell": {"a": 15.224, "b": 6.469, "c": 7.112, "beta": 95.66}, "sites": [["Li", "4c", 0.25, 0.25, 0], ["Yb", "8f", 0.1036, 0.2257, 0.5697], ["Cl", "4e", 0, 0.0681, 0.25], ["Cl", "8f", 0.0915, 0.3812, 0.925], ["Cl", "8f", 0.219, 0.0727, 0.3159]], "relaxed_in": "r²SCAN", "starting_structure": "a calculated one from the Materials Project"}, "ground_state": {"method": "r²SCAN", "program": "dft", "energy_above_hull_meV_per_atom": 6, "magnetic_order": "none"}, "notes_on_the_results": {"notes": ["The shift to HSE06's gap, of 2.21 eV, is probably set by d or f levels. It would then be false for the other transitions, and this spectrum far from the real one.", "Every transition is moved up by 2.21 eV, which makes the least direct gap 3.80 eV, as in HSE06. That is also its band gap, to within 0.02 eV.", "The transition across r²SCAN's least direct gap, at Γ, is weak: its Kane energy 2|p|²/m is 0.04 eV, as a mean over polarisations. That is summed over the 28 transitions within about 0.03 eV of the lowest. No transition at that point up to 3.0 eV higher has a mean Kane energy of 1 eV.", "The polarisations' onsets lie close together: their spread, from where one reaches 1 per μm to where all do, is 0.03 eV.", "Up to 11 eV, the mean ε₂, smoothed, has a peak of 2.0 at 4.7 eV.", "The shift exceeds the gap that it corrects, so the strength of the absorption near the edge is uncertain. r²SCAN misplaces the f levels of Yb, so the transitions from or to them are unreliable.", "Spin–orbit coupling, which is left out, narrows the least direct gap by 0.64 eV, and may move the onsets by as much. A solar cell's efficiency could be far from this one."]}, "run_times": {"this_property": ["HSE06 single point with band energies (16 atoms, 36 k-points, bands at 4 k-points): 3.0 min on 16 vCPUs (AMD EPYC).", "r²SCAN single point with independent-particle optics, 2 runs (16 atoms, 50 k-points): 28 s (1 k-point for the optics, 47 empty bands) and 8.1 min (86 empty bands) on 4 vCPUs (AMD EPYC).", "Together these used 83 vCPU-minutes."]}}